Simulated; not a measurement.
{"formula": "Li2CdSiS4", "space_group": "Pmn2_1", "property": "point defect", "of": {"defect": "Li on Si's site"}, "method": {"name": "HSE06 supercell at one k-point, with the atoms held where r²SCAN left them after a search in PBEsol, and corrected for its size", "program": "VASP 6.6.1, with our DFT code for the band gap and the permittivities, and pydefect 0.10.1 for the correction", "known_error": "This sort of defect wasn't checked systematically, but donors' levels deeper than 0.1 eV were 0.3 eV from measured ones on average, and anion vacancies' 0.5 eV; it binds localised holes less deeply than our study in r²SCAN, by up to 2 eV in the widest gaps."}, "notes": ["Charges from +3 to −3 were calculated, in a supercell of 64 atoms whose images lie 12.0 Å apart. There, at one mean-value k-point, away from Γ, VASP relaxed 25 defect structures with PBEsol, and then, with r²SCAN, the best at each charge that the defect held. A relaxation stops, often at its first step in the second functional, once it is predicted to gain under 4 meV more in the first or 8 meV in the second, and that gain is counted. One that runs out of steps may have up to 50 meV left. The size correction (after Kumagai and Oba) uses a static permittivity of 6.3 to 8.1 by axis.", "The remaining notes are on the crystal's structure and ground state.", "The gap in r²SCAN is typically 20 to 30% too narrow, by our tests."], "caution": "Some of these results are doubtful; see the notes after them.", "values": {"host_band_gap_eV": 3.87, "stable_charges": [3, 1, -1, -3], "further_charges_may_be_stable": true, "transition_levels": [{"charges": "+3/+1", "above_valence_band_eV": 0.68, "below_conduction_band_eV": 3.18}, {"charges": "+1/-1", "above_valence_band_eV": 1.75, "below_conduction_band_eV": 2.12}, {"charges": "-1/-3", "above_valence_band_eV": 2.76, "below_conduction_band_eV": 1.1}]}, "structure": {"cell": {"a": 7.662, "b": 6.801, "c": 6.342}, "sites": [["Li", "4b", 0.2457, 0.1702, 0], ["Cd", "2a", 0, 0.3554, 0.4998], ["Si", "2a", 0, 0.6756, 1.0006], ["S", "2a", 0, 0.3761, 0.903], ["S", "2a", 0, 0.6947, 0.3361], ["S", "4b", 0.223, 0.8282, 0.8825]], "relaxed_in": "r²SCAN", "starting_structure": "a calculated one from the Open Quantum Materials Database"}, "ground_state": {"method": "r²SCAN", "program": "our DFT code", "energy_above_hull_meV_per_atom": 0, "magnetic_order": "none"}, "notes_on_the_results": {"notes": ["VASP then ran HSE06 on eight of the defect's structures and on the perfect cell, with the atoms held. Those are the states that were stable in r²SCAN or might become so, and the hybrid hasn't tested any other charge. The valence-band top is the perfect cell's highest level, moved by r²SCAN's step from its k-point to the true top, and the gap of 3.9 eV is HSE06's by our DFT code.", "As the Fermi level rises through the gap, the defect's charge goes from +3 to +1, then −1, then −3. (+3/+1) lies 0.68 eV above the valence-band top and 3.18 eV below the conduction-band bottom. It takes more than one electron at once, but there the charge +2 lies 0.03 eV higher, so near that a negative U isn't shown. (+1/−1) lies 1.75 eV above the valence-band top and 2.12 eV below the conduction-band bottom. It takes more than one electron at once (negative U), and there the charge 0 lies 0.44 eV higher. (−1/−3) lies 2.76 eV above the valence-band top and 1.10 eV below the conduction-band bottom. It takes more than one electron at once (negative U), and there the charge −2 lies 0.33 eV higher.", "Counting from the valence-band top, the study from r²SCAN's energies, in the same gap, has (+3/+2) at 0.52 eV; (+2/+1) at 0.70 eV; (+1/−1) at 1.67 eV; (−1/−2) unsettled at 2.53 eV; (−2/−3) at 2.80 eV. That study's energy at a charge of −2 isn't plain r²SCAN's, whose self-interaction tends to spread a carrier. The trapped hole's energy is taken from its orbital, as calculated in the same structure without that carrier.", "At a charge of −3, it has 4 S at 2.35 to 2.38 Å, where Si had 4 S at 2.13 Å. At a charge of −1, it has 4 S at 2.22 to 2.58 Å, where Si had 4 S at 2.13 Å, and lies 0.6 Å off the site, and one Li atom has moved 1.0 Å away from the defect's site, and two S have formed a bond of 2.10 Å. At a charge of +1, it has 4 S at 2.33 to 2.63 Å, 1 Cd at 2.81 Å and 1 Li at 2.82 Å, where Si had 4 S at 2.13 Å (of which 1 S is now 2.93 Å away), and lies 2.1 Å off the site, and one S atom has moved 1.8 Å towards the defect's site, and two S have formed a bond of 2.07 Å. At a charge of +3, it has 5 S at 2.53 to 2.87 Å and 1 Li at 2.75 Å, where Si had 4 S at 2.13 Å (of which 2 S are now 3.09 to 3.82 Å away), and lies 2.4 Å off the site, and 2 S atoms have moved 1.5 to 1.7 Å off their sites, and two S have formed a bond of 2.08 Å.", "With self-interaction taken out, the study in r²SCAN traps a hole 2.80 eV from the valence-band top, at a charge of −2. Methods can differ by half an eV or more on such a carrier, even on one structure.", "At a charge of +1 and +3 it has moved so far that it is really an interstitial beside a vacancy. This Li has no valence electron left to give once the defect's charge is −3, so at −1, +1 and +3 the further holes are on the host's atoms. Only the nearest neighbours are listed, so longer bonds may be left out.", "HSE06 often makes so wide a gap too narrow, by a few tenths of an eV or, in the widest, by over 2 eV, so levels may lie further from one edge or both than is given, and one just inside the true gap may be missed."]}, "run_times": {"this_property": ["Our DFT code, r²SCAN single point (16 atoms, 36 k-points): 9 s on 4 vCPUs (AMD EPYC 9R45).", "Our DFT code, HSE06 single point with band energies (16 atoms, 3×3×3 k-mesh, bands at 2 k-points): 56 s on 16 vCPUs (AMD EPYC).", "Our DFT code, r²SCAN single point with band energies (16 atoms, 64 k-points, bands at 4 k-points): 23 s on 4 vCPUs (AMD EPYC).", "Our DFT code, r²SCAN DFPT Γ-point phonons, permittivity and Born charges with their ground state (16 atoms, 36 k-points, further k-points of its own for the field's response): 6 s on one H100 GPU.", "pydefect, finite-size charge corrections, 43 runs: 1 to 4 s each on 4 vCPUs, summing to 87 s.", "Its runs, timed or not, include those on the perfect crystal, and the semilocal search for the defect's structures."]}}